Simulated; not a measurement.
{"formula": "Co3O4", "space_group": "Fd-3m", "property": "the elastic constants, and the bulk, shear and Young's moduli", "method": {"name": "small strains, starting from the crystal as relaxed in PBE+D3", "program": "our DFT code", "run_in": "PBE+D3", "as_run": ["Our DFT code strained the relaxed crystal, in PBE+D3."], "in_general": "The cell is strained slightly along each independent direction, its atoms are relaxed, and the elastic constants are read from the stresses, in the ground state's own method and magnetic order. The moduli are Hill's means for a dense polycrystal at 0 K. They say how a perfect crystal gives at first, and nothing of when it yields or breaks. Our DFT code, VASP or ABINIT gives the forces and stresses, and our own scripts fit the constants to them. Outside our DFT code they also relax the atoms, and they correct VASP's stress for its cutoff."}, "notes": ["Our DFT code strained the relaxed crystal, in PBE+D3."], "caution": "Some of these results are doubtful; see the notes after them.", "values": {"bulk_modulus_in_GPa": 215, "shear_modulus_in_GPa": 82, "Young's_modulus_in_GPa": 218}, "structure": {"origin_choice": 2, "cell": {"a": 8.057}, "sites": [["Co", "8a", 0.125, 0.125, 0.125], ["Co", "16d", 0.5, 0.5, 0.5], ["O", "32e", 0.2626, 0.2626, 0.2626]], "relaxed_in": "PBE+D3", "starting_structure": "a measured one from the Crystallography Open Database"}, "notes_on_the_results": {"notes": ["Elastic constants in GPa (atoms relaxed under strains of about 1%): C₁₁ = 309, C₁₂ = 169, C₄₄ = 90.9.", "A polycrystal, by Hill's mean: bulk modulus 215 GPa, shear modulus 81.9 GPa, Young's modulus 218 GPa, Poisson's ratio 0.33."], "on_the_method": {"caveats": ["D3's coefficients change steeply with this crystal's size, which may have given it a false cell, energy, modulus or magnetic order."]}}, "run_times": {"this_calculation": ["Our DFT code, PBE+D3 relaxation in a fixed cell for the elastic constants, 3 runs (14 atoms, 12×12×12 k-mesh, spin-polarised): from 33 s (3 steps) to 5.2 min (5 steps) on 16 vCPUs, summing to 9.9 min."]}}